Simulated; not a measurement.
{"formula": "Y3Si2", "space_group": "Immm", "property": "magnetic moments under pressure", "method": {"name": "r²SCAN, from cells of slightly less and more volume with the shape and atoms relaxed, at 0 K", "program": "dft", "known_error": "In our tests of r²SCAN on three strongly magnetic metals, the net moment's fall with pressure was within 12% of the measured one in two of them, but three times too small in YFe₂, and in 29 crystals whose d ln m/d ln V was 1 or more, another meta-GGA found no magnetic order in half, and typically differed by a factor of two in the rest."}, "caution": "The crystal's structure or ground state is in some doubt; see the notes after the results.", "structure": {"cell": {"a": 4.319, "b": 6.256, "c": 8.892}, "sites": [["Y", "2a", 0, 0, 0], ["Y", "4j", 0.5, 0, 0.3015], ["Si", "4h", 0, 0.1969, 0.5]], "relaxed_in": "r²SCAN", "starting_structure": "a calculated one from the Alexandria database"}, "values": {"log_moment_slope_with_log_volume": null, "hydrostatic_bulk_modulus_GPa": null}, "ground_state": {"method": "r²SCAN", "program": "dft", "energy_above_hull_meV_per_atom": 110, "magnetic_order": "ferromagnetic", "kind_of_order_is_decided_in_this_method": false}, "notes_on_the_results": {"notes": ["Under pressure the cell's shape doesn't follow smoothly, so the numbers that follow may be far off, and don't count as results. With 2% less and more volume (steps of 0.02 in ln V), and the shape and atoms relaxed, in the same magnetic order, the pressure changes by +1.03 and −1.25 GPa, which is a bulk modulus of 57.1 GPa. Each 1% of volume changes a by 0.09%, b by 0.18% and c by 0.73%. The moments are lost when squeezed, so no slope is given. From the squeezed cell to the stretched one, the integral of the spin density's size is 0.000, 0.176 and 0.193 μB per atom.", "The remaining notes are on the crystal's structure and ground state.", "Another structure of this formula, one built by analogy with a form of Ce₃Si₂, in space group P4/mbm, lies 81 meV per atom below the crystal.", "The magnetic order is undecided, since the lowest states are too close to rank with confidence. DFT often gives a metal weak moments that the real one lacks, so this one's may not be real."]}, "run_times": {"this_property": ["r²SCAN relaxation in a fixed cell, 9 runs (5 atoms, 768 k-points, spin-polarised): from 15 s (3 steps) to 1.7 min (4 steps) on 16 vCPUs, summing to 5.6 min."]}}